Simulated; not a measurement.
{"material": "amorphous SiO₂/largely crystalline HfO₂ with an oxide layer of 75% Ce and 25% Al", "family": "dipole layers between amorphous silica and largely crystalline hafnia", "design": {"dopant": "Al", "codopant": "Ce", "share": 75}, "added_cations_1e14_per_cm2": {"Al": 1.81, "Ce": 5.44}, "method": "Learned potentials made this structure. NEP89 quenched the two films, and PET-MAD relaxed them, and then, with every mass set to 25 u, melted the middle of the stack at 5000 K, held it at 3200 K for 4.5 ps, cooled it to 1400 K in 9 ps and then to 100 K, and relaxed it. r²SCAN at 500 eV (PAW, Γ point, dipole correction) then relaxed it for up to 12 steps, towards 0.12 eV/Å. Atoms tagged 0 stayed where the potentials put them, and those tagged 2 moved as one body. The undoped stacks' and crystalline oxides' values were calculated beforehand in the DFT code, with the same PAW files. A threshold shift is the vacuum step of a blank, which is the same stack with a layer of HfO₂, less this stack's.", "check_against_measurements": "This method missed its check: for six elements, differences between mean shifts were 0.32 V off, where 0.25 was allowed and predicting no change gives 0.44. That supports a large change's direction, and not its size. The other quantities are unchecked. Measured with Al alone, in other stacks: +40 mV for each 10¹⁴/cm² (Suarez-Segovia et al., IEEE Electron Device Letters), and +0.12 V for 0.56 nm of its oxide (Zheng et al., IEEE Transactions on Electron Devices, 2022). No measured shift was compared for Ce.", "limits": "There is no silicon channel, gate metal or fixed charge, and the layer was put at the interface by hand. The potentials have no explicit long-range electrostatics. PET-MAD's energies favour large dipoles more than r²SCAN's do, so it probably exaggerates differences between layers. The slab's free faces can set its gap. The melt's height is fixed by an assumed volume for each oxide, which the added thickness mostly repeats.", "note": "This is one small glass. Its step scatters from glass to glass by 0.6 to 1.2 V, depending on the layer, so only the mean of many is a prediction. A state's shares are as the DFT code divides it among the atoms, and another division would give other shares.", "zero_of_the_shifts": "The blank only adds HfO₂ to HfO₂, which should shift nothing, yet its vacuum step lies 0.26 ± 0.05 V from that of the stack with no layer, for an unknown cause. So the zero of these shifts is unsure by about that much, and those from the blank were mostly more negative than the measured ones.", "threshold_shift_of_all_cells_V": {"mean": -0.369, "standard_error": 0.062, "cells": 121, "mean_from_the_stack_with_no_layer": -0.102}, "r2SCAN": {"vacuum_step_hafnia_less_silica_eV": -1.497, "slab_gap_eV": 0.986, "highest_filled_state_shares": {"O": 0.93, "Si": 0.02, "Hf": 0.01, "Ce": 0.04, "Al": 0.01}, "lowest_empty_state_shares": {"O": 0.04, "Si": 0.0, "Hf": 0.0, "Ce": 0.96, "Al": 0.0}, "threshold_shift_V": 0.491, "largest_force_left_eV_per_angstrom": 0.104, "dopants": {"Al": {"effective_coordination_number": 4.21, "oxygen_bond_angstrom": 1.811, "share_of_its_oxygens_on_Si": 0.78, "share_of_its_oxygens_on_Hf": 0.22}, "Ce": {"effective_coordination_number": 4.21, "oxygen_bond_angstrom": 2.183, "share_of_its_oxygens_on_Si": 0.38, "share_of_its_oxygens_on_Hf": 0.58}}, "Si_O_Si_bridges": 41, "oxygens_on_one_Si": 15, "O_O_bonds": 0}, "structure_from_the_learned_potentials": {"cell_angstrom": [10.5, 10.5, 29.0], "elements": "O Si O Si O O O O O O Si O Si O O O O Si O Si O O O Si O O Si O O O O Si Si Si O O Si O Si O O O O O O O Si Si Si O Si O Si Si O Si O O O O Si O Si Si O O O O O O Si O O Hf O O Hf Hf Hf Hf O Hf O O Hf O Hf Hf Hf Hf O Hf O O O Hf O O Hf Hf O O O O O O O O O O O Hf Hf O O O O O Hf O Hf Hf O Hf Hf O O O Hf O O O O O O O Hf O O O O O O O O O O O O Ce O O O Al Ce O Al Ce O O Ce O O O O Ce Ce", "tags": "01110011101001001010010001100110000011100011000111010000011110111111101121121222211212222111122112211222212212121121222121121112222112111112121111111111111111111111111", "positions_angstrom": [[3.092, 1.121, 7.519], [9.447, 0.587, 12.229], [5.339, 6.201, 9.579], [8.698, 8.951, 10.312], [2.183, 6.984, 5.728], [3.866, 6.94, 7.769], [0.3, 10.126, 12.401], [9.808, 8.456, 9.258], [4.961, 4.751, 11.717], [9.058, 6.115, 8.437], [1.604, 10.043, 11.303], [5.565, 9.463, 7.361], [1.804, 0.98, 8.485], [0.192, 6.373, 10.6], [3.583, 2.873, 5.705], [0.832, 9.074, 6.367], [7.186, 1.678, 10.124], [8.568, 6.41, 6.927], [2.137, 2.15, 9.601], [7.041, 9.083, 7.923], [3.903, 4.361, 8.002], [9.01, 10.482, 10.749], [1.005, 6.893, 8.04], [4.42, 4.039, 6.488], [9.868, 6.897, 6.038], [8.819, 7.945, 11.607], [2.275, 7.553, 12.966], [9.535, 0.22, 5.359], [8.294, 2.97, 7.988], [6.634, 8.879, 11.989], [8.259, 8.437, 16.402], [8.001, 0.454, 5.891], [0.483, 0.132, 6.093], [3.167, 1.306, 5.914], [6.786, 10.088, 5.153], [8.024, 4.979, 6.304], [7.282, 7.493, 12.636], [7.08, 6.165, 11.634], [9.466, 9.473, 16.334], [7.524, 7.674, 7.169], [7.779, 2.079, 5.713], [0.487, 0.898, 7.54], [7.245, 8.98, 9.518], [7.775, 3.556, 12.728], [7.997, 10.326, 7.42], [5.934, 3.531, 6.695], [3.774, 6.914, 6.124], [7.892, 3.021, 9.585], [2.999, 2.055, 11.014], [1.597, 10.239, 9.662], [7.532, 3.424, 6.637], [4.536, 1.592, 10.917], [3.947, 5.738, 8.875], [5.308, 9.598, 5.764], [4.627, 8.132, 5.413], [0.841, 7.464, 6.516], [4.285, 0.281, 5.347], [5.387, 8.876, 16.103], [2.232, 8.594, 11.672], [10.036, 2.097, 12.473], [9.288, 3.541, 12.102], [4.343, 5.45, 5.66], [10.316, 6.889, 9.16], [3.333, 4.958, 11.576], [6.812, 4.207, 9.802], [8.528, 6.787, 13.63], [9.193, 3.436, 10.467], [2.931, 5.511, 10.096], [0.415, 8.658, 16.031], [1.712, 0.873, 5.282], [6.111, 5.324, 10.687], [0.911, 1.5, 16.347], [3.688, 3.139, 21.84], [6.431, 8.259, 17.653], [2.93, 6.103, 12.631], [8.888, 8.386, 23.794], [5.299, 1.08, 15.138], [10.185, 3.134, 23.422], [2.274, 8.387, 22.322], [4.937, 3.135, 23.424], [6.409, 10.135, 22.032], [6.552, 1.555, 18.431], [2.477, 6.58, 18.204], [8.937, 6.634, 21.837], [8.832, 10.056, 19.702], [8.888, 1.388, 23.794], [10.185, 6.634, 23.422], [10.186, 10.134, 23.423], [7.522, 1.385, 22.319], [1.204, 4.91, 18.377], [10.214, 8.434, 19.855], [3.882, 3.196, 19.685], [9.837, 10.124, 17.832], [8.937, 10.134, 21.837], [3.639, 8.388, 23.798], [6.402, 4.927, 18.289], [5.202, 6.542, 17.976], [3.639, 4.892, 23.798], [2.273, 4.888, 22.323], [3.945, 6.682, 19.597], [5.036, 4.936, 19.89], [0.829, 4.885, 23.845], [3.639, 1.388, 23.797], [8.888, 4.886, 23.795], [1.16, 6.637, 22.034], [2.567, 8.364, 20.205], [8.939, 3.135, 21.836], [6.082, 8.384, 23.842], [7.753, 1.445, 20.158], [6.41, 3.134, 22.034], [6.352, 4.866, 16.145], [4.936, 10.134, 23.424], [1.251, 1.543, 18.413], [5.48, 2.71, 14.162], [6.081, 1.385, 23.845], [4.94, 8.649, 19.213], [1.159, 3.135, 22.035], [1.16, 10.137, 22.034], [7.523, 4.885, 22.319], [8.875, 4.141, 15.316], [2.272, 1.386, 22.323], [9.005, 6.625, 19.687], [7.78, 8.321, 20.234], [7.522, 8.386, 22.319], [3.713, 10.127, 19.756], [2.525, 4.892, 20.133], [2.488, 1.458, 20.185], [3.688, 10.136, 21.839], [4.936, 6.634, 23.423], [6.409, 6.634, 22.032], [3.688, 6.638, 21.838], [7.757, 4.844, 20.123], [0.941, 5.173, 16.203], [0.83, 8.385, 23.846], [2.461, 3.188, 18.229], [10.422, 3.196, 18.016], [9.182, 3.174, 19.73], [4.956, 1.203, 19.639], [10.311, 4.901, 19.899], [0.83, 1.384, 23.847], [8.056, 0.554, 13.025], [6.081, 4.884, 23.844], [6.034, 7.238, 13.775], [2.356, 0.844, 11.951], [7.887, 3.131, 18.133], [7.182, 10.073, 18.428], [7.684, 6.577, 18.167], [9.533, 0.189, 15.266], [10.33, 6.569, 18.014], [10.03, 6.237, 15.395], [2.352, 10.263, 18.202], [0.723, 7.225, 13.38], [3.179, 8.318, 14.102], [9.964, 6.554, 12.21], [6.621, 4.613, 14.204], [2.726, 3.477, 11.774], [4.986, 8.538, 14.405], [6.299, 0.496, 11.679], [5.298, 10.209, 13.744], [5.272, 3.154, 18.148], [1.145, 8.333, 18.32], [6.844, 1.337, 16.418], [3.367, 0.783, 15.529], [10.243, 1.325, 19.76], [10.078, 4.82, 12.654], [9.165, 2.34, 16.148], [1.585, 0.083, 14.927]]}, "structure_after_r2SCAN": {"cell_angstrom": [10.5, 10.5, 29.0], "elements": "O Si O Si O O O O O O Si O Si O O O O Si O Si O O O Si O O Si O O O O Si Si Si O O Si O Si O O O O O O O Si Si Si O Si O Si Si O Si O O O O Si O Si Si O O O O O O Si O O Hf O O Hf Hf Hf Hf O Hf O O Hf O Hf Hf Hf Hf O Hf O O O Hf O O Hf Hf O O O O O O O O O O O Hf Hf O O O O O Hf O Hf Hf O Hf Hf O O O Hf O O O O O O O Hf O O O O O O O O O O O O Ce O O O Al Ce O Al Ce O O Ce O O O O Ce Ce", "tags": "01110011101001001010010001100110000011100011000111010000011110111111101121121222211212222111122112211222212212121121222121121112222112111112121111111111111111111111111", "positions_angstrom": [[3.092, 1.121, 7.519], [9.329, 0.556, 12.249], [5.342, 6.192, 9.569], [8.697, 8.958, 10.272], [2.183, 6.984, 5.728], [3.866, 6.94, 7.769], [0.233, 10.112, 12.359], [9.813, 8.468, 9.224], [4.894, 4.732, 11.669], [9.058, 6.115, 8.437], [1.541, 10.032, 11.262], [5.565, 9.463, 7.361], [1.804, 0.98, 8.485], [0.2, 6.364, 10.57], [3.583, 2.873, 5.705], [0.832, 9.074, 6.367], [7.132, 1.604, 9.975], [8.568, 6.41, 6.927], [2.011, 2.176, 9.59], [7.041, 9.083, 7.923], [3.903, 4.361, 8.002], [9.001, 10.483, 10.726], [1.005, 6.893, 8.04], [4.42, 4.039, 6.488], [9.868, 6.897, 6.038], [8.763, 7.902, 11.517], [2.175, 7.527, 12.926], [9.535, 0.22, 5.359], [8.294, 2.97, 7.988], [6.56, 8.806, 11.893], [8.23, 8.594, 16.11], [8.001, 0.454, 5.891], [0.483, 0.132, 6.093], [3.167, 1.306, 5.914], [6.786, 10.088, 5.153], [8.024, 4.979, 6.304], [7.183, 7.463, 12.56], [7.049, 6.07, 11.632], [9.421, 9.632, 15.939], [7.524, 7.674, 7.169], [7.779, 2.079, 5.713], [0.487, 0.898, 7.54], [7.23, 9.001, 9.512], [7.698, 3.435, 12.657], [7.997, 10.326, 7.42], [5.934, 3.531, 6.695], [3.774, 6.914, 6.124], [7.867, 2.962, 9.552], [2.903, 2.069, 10.972], [1.627, 10.226, 9.637], [7.532, 3.424, 6.637], [4.414, 1.607, 10.766], [3.947, 5.738, 8.875], [5.308, 9.598, 5.764], [4.627, 8.132, 5.413], [0.841, 7.464, 6.516], [4.285, 0.281, 5.347], [5.363, 9.064, 15.837], [2.181, 8.596, 11.654], [9.948, 2.063, 12.563], [9.211, 3.491, 12.071], [4.343, 5.45, 5.66], [10.314, 6.894, 9.14], [3.258, 4.95, 11.543], [6.793, 4.149, 9.798], [8.419, 6.844, 13.563], [9.174, 3.316, 10.45], [2.902, 5.524, 10.072], [0.343, 8.798, 15.673], [1.712, 0.873, 5.282], [6.079, 5.27, 10.647], [0.825, 1.665, 15.87], [3.476, 3.211, 21.374], [6.388, 8.334, 17.384], [2.868, 6.089, 12.607], [8.677, 8.457, 23.329], [5.254, 1.022, 14.807], [9.974, 3.206, 22.957], [2.062, 8.459, 21.856], [4.726, 3.207, 22.958], [6.197, 10.207, 21.566], [6.412, 1.652, 18.013], [2.368, 6.614, 17.744], [8.726, 6.706, 21.371], [8.709, 10.164, 19.255], [8.677, 1.459, 23.328], [9.974, 6.706, 22.956], [9.975, 10.206, 22.958], [7.311, 1.457, 21.853], [1.072, 4.941, 17.941], [10.025, 8.546, 19.336], [3.7, 3.245, 19.236], [9.763, 10.421, 17.378], [8.726, 10.205, 21.371], [3.428, 8.46, 23.332], [6.236, 4.988, 17.892], [5.124, 6.667, 17.627], [3.427, 4.963, 23.333], [2.061, 4.96, 21.857], [3.788, 6.748, 19.179], [4.842, 4.99, 19.461], [0.618, 4.957, 23.379], [3.427, 1.46, 23.331], [8.677, 4.958, 23.33], [0.949, 6.709, 21.568], [2.379, 8.432, 19.734], [8.728, 3.207, 21.37], [5.87, 8.456, 23.377], [7.566, 1.556, 19.721], [6.199, 3.206, 21.568], [6.066, 4.866, 15.826], [4.725, 10.206, 22.958], [1.049, 1.572, 18.013], [5.293, 2.645, 13.822], [5.87, 1.456, 23.38], [4.792, 8.732, 18.85], [0.948, 3.207, 21.57], [0.948, 10.209, 21.569], [7.312, 4.957, 21.853], [8.608, 4.295, 15.123], [2.061, 1.458, 21.857], [8.859, 6.697, 19.224], [7.566, 8.355, 19.69], [7.311, 8.457, 21.854], [3.552, 10.203, 19.31], [2.344, 4.954, 19.684], [2.293, 1.51, 19.728], [3.476, 10.208, 21.373], [4.725, 6.706, 22.957], [6.198, 6.706, 21.566], [3.477, 6.71, 21.373], [7.576, 4.942, 19.676], [0.751, 5.12, 15.84], [0.619, 8.457, 23.381], [2.282, 3.217, 17.795], [10.249, 3.204, 17.601], [9.005, 3.254, 19.303], [4.779, 1.264, 19.177], [10.138, 4.968, 19.44], [0.619, 1.456, 23.381], [7.846, 0.56, 12.87], [5.87, 4.956, 23.379], [5.892, 7.202, 13.656], [2.273, 0.85, 11.939], [7.728, 3.219, 17.706], [7.068, 10.2, 18.024], [7.625, 6.571, 17.623], [9.502, 0.282, 14.801], [10.233, 6.641, 17.596], [9.782, 6.313, 15.262], [2.197, 10.331, 17.734], [0.625, 7.202, 13.303], [3.061, 8.286, 14.071], [9.901, 6.539, 12.121], [6.352, 4.583, 13.901], [2.647, 3.475, 11.769], [4.862, 8.546, 14.214], [6.163, 0.393, 11.422], [5.032, 10.166, 13.41], [5.113, 3.214, 17.736], [1.067, 8.392, 17.86], [6.858, 1.434, 15.996], [3.346, 0.885, 15.333], [10.068, 1.403, 19.405], [9.946, 4.813, 12.592], [9.017, 2.447, 15.716], [1.574, 0.263, 14.592]]}, "run_times": ["melt and quench of 2 cells with the learned potential PET-MAD, 64 runs (167 atoms): 2,063 to 5,557 s each on 4 vCPUs (AMD EPYC, Intel Xeon).", "r²SCAN relaxation, 128 runs (167 atoms): 404 to 10,695 s each on 16 vCPUs (AMD EPYC, Intel Xeon).", "HSE06 single point, 3 runs (167 atoms): 471 to 1,102 s each on 16 vCPUs (AMD EPYC, Intel Xeon)."]}